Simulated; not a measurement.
{"formula": "YAl3(BO3)4", "space_group": "R32", "property": "cell", "units": {"volume": "Å³ per atom", "a": "Å", "c": "Å"}, "notes": ["A calculated cell leaves out zero-point and thermal expansion, unless its method names them.", "The starting structure is a calculated one from the Materials Project, with 20 atoms in the primitive cell.", "A method without structure_from relaxed the crystal itself. Its time sums all of its runs on this crystal, with any search of magnetic orders. A method with structure_from starts from that ground state, whose runs its time leaves out, and so does one with relaxed_again_from, which then relaxes the crystal by its own method. Runs on elements and free atoms, which many crystals share, are mostly left out too. Machines differ, so like runs' times can differ severalfold. K-points are counted before symmetry."], "calculated": {"the local density approximation": [{"method": "LDA", "program": "our DFT code", "values": {"volume": 8.74, "a": 9.227, "c": 7.115}, "vCPU_hours": 0.074, "longest_run": "Our DFT code, LDA relaxation (20 atoms, 4×4×4 k-mesh, 6 steps): 17 s on 4 vCPUs (AMD EPYC)"}], "GGAs": [{"method": "BLYP", "program": "our DFT code", "values": {"volume": 9.43, "a": 9.4, "c": 7.395}, "vCPU_hours": 0.11, "longest_run": "Our DFT code, BLYP relaxation (20 atoms, 4×4×4 k-mesh, 9 steps): 46 s on 4 vCPUs (Intel Xeon)"}, {"method": "PBE", "program": "our DFT code", "values": {"volume": 9.25, "a": 9.359, "c": 7.315}, "vCPU_hours": 0.097, "longest_run": "Our DFT code, PBE relaxation (20 atoms, 4×4×4 k-mesh, 6 steps): 32 s on 4 vCPUs (Intel Xeon)"}, {"method": "PBEsol", "program": "our DFT code", "values": {"volume": 9.0, "a": 9.3, "c": 7.209}, "vCPU_hours": 0.091, "longest_run": "Our DFT code, PBEsol relaxation (20 atoms, 4×4×4 k-mesh, 6 steps): 31 s on 4 vCPUs (Intel Xeon)"}, {"method": "revPBE", "program": "our DFT code", "values": {"volume": 9.42, "a": 9.404, "c": 7.383}, "vCPU_hours": 0.076, "longest_run": "Our DFT code, revPBE relaxation (20 atoms, 4×4×4 k-mesh, 7 steps): 21 s on 4 vCPUs (AMD EPYC)"}, {"method": "RPBE", "program": "our DFT code", "values": {"volume": 9.48, "a": 9.419, "c": 7.407}, "vCPU_hours": 0.079, "longest_run": "Our DFT code, RPBE relaxation (20 atoms, 4×4×4 k-mesh, 7 steps): 20 s on 4 vCPUs (AMD EPYC)"}], "GGAs with dispersion forces": [{"method": "BEEF-vdW", "program": "VASP 6.6.1", "values": {"volume": 9.28, "a": 9.363, "c": 7.33}}, {"method": "optB86b-vdW", "program": "VASP 6.6.1", "values": {"volume": 9.1, "a": 9.334, "c": 7.237}}, {"method": "PBE+D3", "program": "our DFT code", "values": {"volume": 9.09, "a": 9.324, "c": 7.247}, "vCPU_hours": 0.076, "longest_run": "Our DFT code, PBE+D3 relaxation (20 atoms, 4×4×4 k-mesh, 6 steps): 17 s on 4 vCPUs (AMD EPYC)"}, {"method": "rev-vdW-DF2", "program": "VASP 6.6.1", "values": {"volume": 9.11, "a": 9.333, "c": 7.243}}, {"method": "revPBE+D3", "program": "our DFT code", "values": {"volume": 9.11, "a": 9.335, "c": 7.24}, "vCPU_hours": 0.081, "longest_run": "Our DFT code, revPBE+D3 relaxation (20 atoms, 4×4×4 k-mesh, 6 steps): 18 s on 4 vCPUs (AMD EPYC)"}, {"method": "rVV10", "program": "VASP 6.6.1", "values": {"volume": 9.27, "a": 9.374, "c": 7.31}}, {"method": "vdW-DF-cx", "program": "VASP 6.6.1", "values": {"volume": 9.06, "a": 9.328, "c": 7.218}}, {"method": "vdW-DF2", "program": "VASP 6.6.1", "values": {"volume": 9.5, "a": 9.428, "c": 7.408}}, {"method": "vdW-DF3-opt2", "program": "VASP 6.6.1", "values": {"volume": 9.07, "a": 9.324, "c": 7.229}}], "meta-GGAs": [{"method": "LAK", "program": "VASP 6.6.1", "values": {"volume": 9.1, "a": 9.307, "c": 7.281}}, {"method": "MS2", "program": "VASP 6.6.1", "values": {"volume": 8.96, "a": 9.276, "c": 7.216}}, {"method": "revTPSS", "program": "VASP 6.6.1", "values": {"volume": 9.07, "a": 9.322, "c": 7.234}}, {"method": "r²SCAN", "program": "our DFT code", "values": {"volume": 8.99, "a": 9.286, "c": 7.224}, "vCPU_hours": 0.11, "longest_run": "Our DFT code, r²SCAN relaxation (20 atoms, 4×4×4 k-mesh, 5 steps): 19 s on 4 vCPUs (AMD EPYC)"}, {"method": "r²SCAN", "program": "VASP 6.6.1", "values": {"volume": 8.98, "a": 9.281, "c": 7.222}}, {"method": "r²SCAN+D3", "program": "our DFT code", "values": {"volume": 8.93, "a": 9.271, "c": 7.196}, "vCPU_hours": 0.13, "longest_run": "Our DFT code, r²SCAN+D3 relaxation (20 atoms, 4×4×4 k-mesh, 5 steps): 35 s on 4 vCPUs (Intel Xeon)"}, {"method": "r²SCAN+D4", "program": "our DFT code", "values": {"volume": 8.93, "a": 9.272, "c": 7.2}, "vCPU_hours": 0.11, "longest_run": "Our DFT code, r²SCAN+D4 relaxation (20 atoms, 4×4×4 k-mesh, 5 steps): 22 s on 4 vCPUs (AMD EPYC)"}, {"method": "r²SCAN+rVV10", "program": "our DFT code", "values": {"volume": 8.93, "a": 9.276, "c": 7.194}, "vCPU_hours": 0.23, "longest_run": "Our DFT code, r²SCAN+rVV10 relaxation (20 atoms, 4×4×4 k-mesh, 5 steps): 26 s on 16 vCPUs (AMD EPYC)"}, {"method": "SCAN", "program": "VASP 6.6.1", "values": {"volume": 8.93, "a": 9.266, "c": 7.209}}], "hybrid functionals": [{"method": "B3LYP", "program": "our DFT code", "values": {"volume": 9.15, "a": 9.313, "c": 7.309}, "vCPU_hours": 0.4, "longest_run": "Our DFT code, B3LYP relaxation (20 atoms, 3×3×3 k-mesh, 6 steps): 41 s on 16 vCPUs (Intel Xeon)"}, {"method": "HSE06", "program": "our DFT code", "values": {"volume": 8.97, "a": 9.27, "c": 7.234}, "vCPU_hours": 0.59, "longest_run": "Our DFT code, HSE06 single point with band energies (20 atoms, 28 k-points, bands at 4 k-points): 58 s on 16 vCPUs (AMD EPYC)"}, {"method": "HSE06+D3", "program": "our DFT code", "values": {"volume": 8.83, "a": 9.237, "c": 7.17}, "vCPU_hours": 0.89, "longest_run": "Our DFT code, HSE06+D3 relaxation (20 atoms, 3×3×3 k-mesh, 5 steps): 97 s on 16 vCPUs (Intel Xeon)"}, {"method": "HSEsol", "program": "our DFT code", "values": {"volume": 8.81, "a": 9.231, "c": 7.163}, "vCPU_hours": 0.55, "longest_run": "Our DFT code, HSEsol relaxation (20 atoms, 3×3×3 k-mesh, 6 steps): 67 s on 16 vCPUs (AMD EPYC)"}, {"method": "PBE0", "program": "our DFT code", "values": {"volume": 8.97, "a": 9.27, "c": 7.235}, "vCPU_hours": 0.41, "longest_run": "Our DFT code, PBE0 relaxation (20 atoms, 3×3×3 k-mesh, 5 steps): 37 s on 16 vCPUs (Intel Xeon)"}, {"method": "r²SCAN0", "program": "our DFT code", "values": {"volume": 8.84, "a": 9.233, "c": 7.184}, "vCPU_hours": 0.49, "longest_run": "Our DFT code, r²SCAN0 relaxation (20 atoms, 3×3×3 k-mesh, 6 steps): 61 s on 16 vCPUs (Intel Xeon)"}, {"method": "r²SCANh", "program": "our DFT code", "values": {"volume": 8.93, "a": 9.264, "c": 7.209}, "vCPU_hours": 0.33, "longest_run": "Our DFT code, r²SCAN single point with band energies (20 atoms, 4×4×4 k-mesh, bands at 64 k-points): 22 s on 16 vCPUs (Intel Xeon)"}]}, "without_a_value": [{"methods": ["AM05 in VASP"], "why": "Our set-up doesn't run it."}, {"methods": ["optB88-vdW in VASP"], "why": "Our set-up doesn't run it."}, {"methods": ["OFR2 in VASP"], "why": "Our set-up doesn't run it."}]}